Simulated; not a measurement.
{"formula": "ZnGaAl", "space_group": "I4mm", "property": "Bader charges", "method": {"name": "r²SCAN, with Bader's analysis of the density", "program": "our DFT code", "known_error": "In our tests on over 100 crystals, our DFT code's and VASP's mean charges of an element differed by 0.01 e in the median, and by about 0.3 e at most, in perchlorates, where our DFT code's match a calculation with all the electrons."}, "notes": ["A Bader charge is not an oxidation state: in a salt it's usually smaller, and in an alloy it also counts how the atoms share the space.", "Our own script averages the atoms' charges, and gives any maximum of the density on a bond between two like atoms of a non-metal or metalloid to those atoms.", "Electrons between the atoms, as in an electride, count as an atom's unless the density has a maximum there."], "values": {"mean_charges_e": {"Zn": -0.24, "Ga": -0.31, "Al": 0.55}, "mean_basin_volumes_Å3": {"Zn": 15.9, "Ga": 17.9, "Al": 13.7}}, "structure": {"cell": {"a": 2.845, "c": 11.762}, "sites": [["Zn", "2a", 0, 0, 0], ["Ga", "2a", 0, 0, 0.332], ["Al", "2a", 0, 0, 0.6595]], "relaxed_in": "r²SCAN", "starting_structure": "a calculated one from the Alexandria database"}, "ground_state": {"method": "r²SCAN", "program": "our DFT code", "energy_above_hull_meV_per_atom": 81, "magnetic_order": "none"}, "run_times": {"this_property": ["Our DFT code, r²SCAN single point with Bader charges (3 atoms, 4,608 k-points): 17 s on 4 vCPUs (AMD EPYC)."]}}